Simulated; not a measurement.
{"molecule": "Hf(NMe2)(OMe)", "what": "How (dimethylamido)(methoxo)hafnium ionises, takes up an electron and breaks into ions, in the gas", "formula": "C3H9HfNO", "ligands": {"NMe2": "dimethylamido", "OMe": "methoxo"}, "about": "Each species is calculated as one molecule in vacuum, in its lowest form found. Molecules are chosen to fill series, and some have never been made.", "series": ["The ions of Hf(OMe)X, in the gas", "The ions of Hf(NMe2)X, in the gas", "The ions of Hf(NMe2)ₙ(OMe), in the gas", "The ions of Hf(NMe2)₂₋ₙ(OMe)ₙ, in the gas", "Ions by the loss of X from Hf(OMe)X, in the gas", "Ions by the loss of NMe2 from Hf(NMe2)X, in the gas", "Ions by the loss of NMe2 from Hf(NMe2)ₙ(OMe), in the gas", "Ions by the loss of OMe from Hf(OMe)X, in the gas", "Ions by the loss of X from Hf(NMe2)X, in the gas", "Ions by the loss of OMe from Hf(NMe2)ₙ(OMe), in the gas"], "method": {"program": "PySCF 2.15.1, with density fitting. Our own code converges most of its orbitals, by direct minimisation, moves the atoms, and does some of its sums in a faster order.", "structures": "Relaxed in ωB97X-D3(BJ) and def2-TZVP (def2-SVP on C and H past 12 atoms), with core potentials beyond Kr, and with diffuse s and p functions for an anion. Differences of its forces gave the harmonic vibrations. Hirshfeld's charges and spins rest on spherical, spin-restricted Hartree–Fock atoms in their ground configurations, with fractional fillings.", "search": "A neutral's shapes, conformers and spins were searched with the learned potential OrbMol-v2, and then with DFT. Each ion was relaxed in its likely spins, first in def2-SVP, from the neutral's structure, from forms that the potential proposed and, with up to 8 atoms, from stretched and bent ones. NMe2⁺ also started with a hydrogen moved on to the radical's N, O or S. An ion is given in the lowest form that any start reached, even if its bonds changed. Other isomers weren't searched for, and may lie lower.", "energies": "Differences of single points on those structures, with all electrons and scalar relativity (X2C), in x2c-TZVPPall with diffuse s, p and d functions (on H, x2c-TZVPall with a diffuse s). Each electronic state is the lowest found in ωB97X-D3(BJ), and the other methods start from it. Open shells are unrestricted, and so is a singlet where that was found to lower it. The main method is ωB97M-V, whose VV10 term is added after convergence, and B2GP-PLYP is a double hybrid. Each species has the spin that is lowest in ωB97M-V, unless all three other functionals put another lower. PBE0, and r²SCAN more so, tend to spread a hole or an extra electron too widely, which makes such ions too stable. An anion counts only if it holds its electron, in ωB97M-V and at its own structure, since the energy of one that doesn't depends on the basis.", "CCSD(T)": "On BHandHLYP's determinant of the same state, in x2c-QZVPPall with diffuse s to f functions (on H, x2c-TZVPPall with diffuse s and p). The empty orbitals are cut to the natural ones with fillings over about 10⁻⁴, and MP2 adds the rest. The valence is correlated, with the outer core of groups 1 to 12 and the filled d shell of groups 13 and 14. It isn't extrapolated to a complete basis.", "shared_terms": "Every method's value includes the same spin–orbit shift, from two-component X2C with Boettger's screening, in a split-valence basis, with 30% exact and 70% non-collinear Slater exchange, whose spin part is scaled where a transition metal's spin would otherwise change. In tests that scaling itself lowered a state by up to 0.14 eV (2% of an ionisation energy), and which states had it isn't recorded. The shift can also miss much of a degenerate level's lowering, which matters most in small radicals of heavy metals. Adiabatic values and thresholds are for 0 K, with the same unscaled zero-point energies. Vertical ones have none. An affinity is positive where the anion lies below the neutral.", "neutrals_whose_search_was_refined_in_PBE0-D3(BJ)_in_dft": ["NMe2", "Hf(NMe2)", "OCH3"]}, "checks_against_measurements": ["On 24 measured vertical ionisation energies of transition metals' compounds (d⁰ and d¹⁰ halides and oxides, metallocenes and two carbonyls), ωB97M-V is off by a mean of 0.22 eV (2.3%), which passes the limit of 5% that was set beforehand, as do its trends. It had no case like this one, so this counts as unchecked.", "On 23 measured adiabatic ionisation energies of transition metals' compounds (small oxides, carbonyls, Cp compounds and three monofluorides), ωB97M-V is off by a mean of 0.22 eV (2.9%), which passes the limit of 5% that was set beforehand, as do its trends. It had no case like this one, so this counts as unchecked.", "On 36 measured adiabatic electron affinities of transition metals' compounds (mostly oxides and carbonyls, with only two halides), ωB97M-V is off by a mean of 0.20 eV (9.8%), which passes the limit of 12% that was set beforehand, as do its trends. It had no case like this one, so this counts as unchecked.", "On 14 measured vertical detachment energies (two thirds of them of metal halides' closed-shell anions), ωB97M-V is off by a mean of 0.13 eV (2.7%), but that is too few to judge. It gave no value for 1 more. Its mean signed error is -2.0%, and its largest is 0.22 eV. Its differences between related molecules are 17% off, and 5 of the 5 that are clearly not zero have the right sign. The other methods' mean errors are PBE0-D3(BJ) 11.1% on 14, r²SCAN-D4 15.0% on 14, B2GP-PLYP-D3(BJ) 5.4% on 14, CCSD(T) 1.2% on 14.", "On 16 measured thresholds of dissociative ionisation (of halomethanes, three hydrides and three carbonyls), ωB97M-V is off by a mean of 0.25 eV (2.1%), which passes the limit of 3% that was set beforehand, as do its trends. It had no case like this one, so this counts as unchecked.", "Vertical affinities and the other thresholds have no check of their own."], "check_of_the_search": "120 of these molecules, of up to 25 atoms, were drawn at random and calculated again from other starts, with twice the search. Of 63 main-group ones, 59 kept their ionisation energies and adiabatic affinity within 0.05 eV (about 0.5% of an ionisation energy), and in 1 a value changed by over 0.2 eV or only one search found the ion. Of 57 with a transition metal, 54 kept their ionisation energies and adiabatic affinity within 0.05 eV (about 0.5% of an ionisation energy), and in none a value changed by over 0.2 eV or only one search found the ion.", "check_in_a_second_code": "Psi4 1.11 repeated ωB97M-V's single points for 56 small molecules drawn at random, from its own first guess and with no search for the electronic state. Of 99 adiabatic ionisation energies and affinities, 88 agree within 0.02 eV (about 0.2% of an ionisation energy, or 1% of an affinity), and 9 differ by over 0.1 eV. In 8 of those Psi4's total energies are the higher, as they would be if it stopped in a higher state. The median difference is 0.3 meV. ", "doubts": ["Some of these results are doubtful; see the notes after them."], "ionisation": {"vertical_ionisation_energy": {"eV": {"ωB97M-V": 6.36, "PBE0-D3(BJ)": 6.1, "r²SCAN-D4": 5.93, "B2GP-PLYP-D3(BJ)": 6.18, "CCSD(T)": 6.38}, "agreement": "They agree on its sign, and span 0.45 eV (7% of ωB97M-V's).", "of_which_eV": {"spin–orbit": 0.0}}, "adiabatic_ionisation_energy": {"eV": {"ωB97M-V": 6.02, "PBE0-D3(BJ)": 5.74, "r²SCAN-D4": 5.49, "B2GP-PLYP-D3(BJ)": 5.85, "CCSD(T)": 6.07}, "agreement": "They agree on its sign, and span 0.58 eV (10% of ωB97M-V's).", "of_which_eV": {"zero-point": 0.04, "spin–orbit": -0.02}}, "the_ion's_relaxation_from_the_neutral's_structure_in_ωB97M-V_eV": -0.35, "the_orbital_that_is_emptied_in_ωB97M-V": {"percent_on": {"Hf 6s": 64, "Hf 5d": 28, "beyond the free atoms' filled and partly filled shells": 5}, "rms_radius_Å": 1.9, "without_that_electron_it_is_a": "doublet"}}, "attachment": {"adiabatic_electron_affinity": {"eV": {"ωB97M-V": 0.03, "PBE0-D3(BJ)": 0.19, "r²SCAN-D4": 0.38, "B2GP-PLYP-D3(BJ)": 0.03, "CCSD(T)": 0.05}, "agreement": "They leave its sign open, as one is within 0.05 eV of zero, and span 0.35 eV.", "of_which_eV": {"zero-point": 0.07, "spin–orbit": 0.08}}, "anion's_vertical_detachment_energy": {"eV": {"ωB97M-V": 0.18, "PBE0-D3(BJ)": 0.37, "r²SCAN-D4": 0.6, "B2GP-PLYP-D3(BJ)": 0.19, "CCSD(T)": 0.19}, "agreement": "They agree on its sign, and span 0.42 eV (233% of ωB97M-V's).", "of_which_eV": {"spin–orbit": 0.1}}, "the_extra_electron's_orbital_in_the_relaxed_anion_in_ωB97M-V": {"percent_on": {"Hf 5d": 93, "beyond the free atoms' filled and partly filled shells": 6}, "rms_radius_Å": 1.8, "without_that_electron_it_is_a": "singlet"}, "notes": ["At the neutral's structure, Hf(NMe2)(OMe)⁻ isn't bound in these calculations, so no vertical affinity is given."]}, "breaking": {"a_threshold_is": "The least energy that an electron has to bring, for two parts at rest in their lowest forms. An ion can appear later than that, since no barrier or rate of breaking is calculated, and attachment happens only at the molecule's resonances, which aren't calculated either. A negative threshold means that the step gives out energy. To break a bond into neutrals or an ion pair, an electron usually has to excite the molecule first, which can take several eV more than the energy given. Only the breaks that are listed were calculated, and another, such as one within a ligand or the loss of H2 or HX, may need less.", "breaks": [{"parts": [{"species": "Hf(OMe)", "name": "methoxohafnium", "spins": {"Hf(OMe)": "doublet", "Hf(OMe)⁺": "singlet"}, "in_ωB97M-V_eV": {"adiabatic ionisation energy": 6.11}, "notes": ["The lowest form found of Hf(OMe)⁻ doesn't hold its electron in ωB97M-V."]}, {"species": "NMe2", "name": "dimethylaminyl radical", "spins": {"NMe2": "doublet", "NMe2⁺": "singlet", "NMe2⁻": "singlet"}, "in_ωB97M-V_eV": {"adiabatic ionisation energy, to NMe2⁺ (rearranged)": 5.76, "adiabatic electron affinity": 0.47}, "notes": ["NMe2⁺ has 1 stretched or broken C–H bond (1.97 Å) and 1 new N–H contact at a bonding distance (1.02 Å).", "In the search's def2-SVP, the lowest form with the neutral's bonds is a triplet 3.2 eV higher, which may not be a minimum."]}], "thresholds": [{"bond dissociation energy at 0 K": "Hf(NMe2)(OMe) → Hf(OMe) + NMe2", "eV": {"ωB97M-V": 3.81, "PBE0-D3(BJ)": 3.76, "r²SCAN-D4": 3.58, "B2GP-PLYP-D3(BJ)": 3.99, "CCSD(T)": 3.96}, "agreement": "They agree on its sign, and span 0.41 eV (11% of ωB97M-V's).", "of_which_eV": {"zero-point": -0.12, "spin–orbit": -0.13}}, {"dissociative ionisation": "e⁻ + Hf(NMe2)(OMe) → Hf(OMe)⁺ + NMe2 + 2 e⁻", "eV": {"ωB97M-V": 9.92, "PBE0-D3(BJ)": 9.89, "r²SCAN-D4": 9.68, "B2GP-PLYP-D3(BJ)": 10.02, "CCSD(T)": 10.11}, "agreement": "They agree on its sign, and span 0.43 eV (4% of ωB97M-V's).", "of_which_eV": {"zero-point": -0.1, "spin–orbit": -0.04}, "dissociation_energy_of_Hf(NMe2)(OMe)⁺_into_these_in_ωB97M-V_eV": 3.9}, {"dissociative ionisation": "e⁻ + Hf(NMe2)(OMe) → Hf(OMe) + NMe2⁺ (rearranged) + 2 e⁻", "eV": {"ωB97M-V": 9.57, "PBE0-D3(BJ)": 9.65, "r²SCAN-D4": 9.57, "B2GP-PLYP-D3(BJ)": 9.72, "CCSD(T)": 9.7}, "agreement": "They agree on its sign, and span 0.15 eV (2% of ωB97M-V's).", "of_which_eV": {"zero-point": 0.03, "spin–orbit": -0.13}, "dissociation_energy_of_Hf(NMe2)(OMe)⁺_into_these_in_ωB97M-V_eV": 3.55}, {"dissociative attachment": "e⁻ + Hf(NMe2)(OMe) → Hf(OMe) + NMe2⁻", "eV": {"ωB97M-V": 3.35, "PBE0-D3(BJ)": 3.36, "r²SCAN-D4": 3.18, "B2GP-PLYP-D3(BJ)": 3.53, "CCSD(T)": 3.45}, "agreement": "They agree on its sign, and span 0.35 eV (10% of ωB97M-V's).", "of_which_eV": {"zero-point": -0.19, "spin–orbit": -0.13}, "dissociation_energy_of_Hf(NMe2)(OMe)⁻_into_these_in_ωB97M-V_eV": 3.37}, {"ion pair": "e⁻ + Hf(NMe2)(OMe) → Hf(OMe)⁺ + NMe2⁻ + e⁻", "eV": {"ωB97M-V": 9.45, "PBE0-D3(BJ)": 9.49, "r²SCAN-D4": 9.28, "B2GP-PLYP-D3(BJ)": 9.56, "CCSD(T)": 9.6}, "agreement": "They agree on its sign, and span 0.32 eV (3% of ωB97M-V's).", "of_which_eV": {"zero-point": -0.17, "spin–orbit": -0.04}}]}, {"parts": [{"species": "Hf(NMe2)", "name": "(dimethylamido)hafnium", "spins": {"Hf(NMe2)": "doublet", "Hf(NMe2)⁺": "singlet"}, "in_ωB97M-V_eV": {"adiabatic ionisation energy": 5.9}, "notes": ["The lowest form found of Hf(NMe2)⁻ doesn't hold its electron in ωB97M-V."]}, {"species": "OCH3", "name": "methoxy radical", "spins": {"OCH3": "doublet", "OCH3⁺": "singlet", "OCH3⁻": "singlet"}, "in_ωB97M-V_eV": {"adiabatic ionisation energy, to OCH3⁺ (rearranged)": 7.17, "adiabatic electron affinity": 1.46}, "notes": ["OCH3⁺ has 1 stretched or broken C–H bond (1.89 Å) and 1 new O–H contact at a bonding distance (0.98 Å).", "In the search's def2-SVP, the lowest form with the neutral's bonds is a triplet 3.5 eV higher, which may not be a minimum."]}], "thresholds": [{"bond dissociation energy at 0 K": "Hf(NMe2)(OMe) → Hf(NMe2) + OCH3", "eV": {"ωB97M-V": 5.09, "PBE0-D3(BJ)": 4.96, "r²SCAN-D4": 4.85, "B2GP-PLYP-D3(BJ)": 5.26, "CCSD(T)": 5.28}, "agreement": "They agree on its sign, and span 0.43 eV (8% of ωB97M-V's).", "of_which_eV": {"zero-point": -0.14, "spin–orbit": -0.15}}, {"dissociative ionisation": "e⁻ + Hf(NMe2)(OMe) → Hf(NMe2)⁺ + OCH3 + 2 e⁻", "eV": {"ωB97M-V": 10.99, "PBE0-D3(BJ)": 10.86, "r²SCAN-D4": 10.73, "B2GP-PLYP-D3(BJ)": 11.06, "CCSD(T)": 11.21}, "agreement": "They agree on its sign, and span 0.48 eV (4% of ωB97M-V's).", "of_which_eV": {"zero-point": -0.12, "spin–orbit": -0.04}, "dissociation_energy_of_Hf(NMe2)(OMe)⁺_into_these_in_ωB97M-V_eV": 4.97}, {"dissociative ionisation": "e⁻ + Hf(NMe2)(OMe) → Hf(NMe2) + OCH3⁺ (rearranged) + 2 e⁻", "eV": {"ωB97M-V": 12.26, "PBE0-D3(BJ)": 12.32, "r²SCAN-D4": 12.3, "B2GP-PLYP-D3(BJ)": 12.44, "CCSD(T)": 12.42}, "agreement": "They agree on its sign, and span 0.18 eV (1% of ωB97M-V's).", "of_which_eV": {"zero-point": -0.03, "spin–orbit": -0.15}, "dissociation_energy_of_Hf(NMe2)(OMe)⁺_into_these_in_ωB97M-V_eV": 6.24}, {"dissociative attachment": "e⁻ + Hf(NMe2)(OMe) → Hf(NMe2) + OCH3⁻", "eV": {"ωB97M-V": 3.63, "PBE0-D3(BJ)": 3.58, "r²SCAN-D4": 3.47, "B2GP-PLYP-D3(BJ)": 3.76, "CCSD(T)": 3.74}, "agreement": "They agree on its sign, and span 0.29 eV (8% of ωB97M-V's).", "of_which_eV": {"zero-point": -0.17, "spin–orbit": -0.15}, "dissociation_energy_of_Hf(NMe2)(OMe)⁻_into_these_in_ωB97M-V_eV": 3.66}, {"ion pair": "e⁻ + Hf(NMe2)(OMe) → Hf(NMe2)⁺ + OCH3⁻ + e⁻", "eV": {"ωB97M-V": 9.52, "PBE0-D3(BJ)": 9.48, "r²SCAN-D4": 9.35, "B2GP-PLYP-D3(BJ)": 9.57, "CCSD(T)": 9.66}, "agreement": "They agree on its sign, and span 0.31 eV (3% of ωB97M-V's).", "of_which_eV": {"zero-point": -0.15, "spin–orbit": -0.04}}]}], "notes": ["In ωB97M-V the lowest dissociative ionisation here is e⁻ + Hf(NMe2)(OMe) → Hf(OMe) + NMe2⁺ (rearranged) + 2 e⁻, at 9.57 eV. It's the lowest in the other methods too.", "Of the thresholds given, the lowest whose ion keeps its own bonds is e⁻ + Hf(NMe2)(OMe) → Hf(OMe)⁺ + NMe2 + 2 e⁻, at 9.92 eV.", "In ωB97M-V the lowest dissociative attachment here is e⁻ + Hf(NMe2)(OMe) → Hf(OMe) + NMe2⁻, at 3.35 eV. It's the lowest in the other methods too."]}, "structures": [{"species": "Hf(NMe2)(OMe)", "spin": "singlet", "spins_relaxed": ["singlet", "triplet"], "starts_relaxed": {"by the learned potential": 66, "by DFT": 2}, "in_ωB97X-D3(BJ)": {"parts": [{"part": "Hf", "count": 1, "Hirshfeld_charge_e": 0.35}, {"part": "NMe2", "count": 1, "distances_Å": {"Hf–N": 2.012}, "Hirshfeld_charge_e": -0.15}, {"part": "OMe", "count": 1, "distances_Å": {"Hf–O": 1.899}, "Hirshfeld_charge_e": -0.2}], "angles_degrees": {"N–Hf–O": [132]}, "zero_point_energy_eV": 3.358, "atoms_Å": "Hf 0.000 0.000 0.000; C 1.326 2.483 1.515; N 0.201 1.738 0.994; C -1.081 2.388 1.238; H 1.253 2.616 2.611; H 2.266 1.950 1.301; H 1.395 3.489 1.058; H -1.914 1.784 0.823; H -1.138 3.382 0.758; H -1.283 2.507 2.319; C 2.500 -1.913 -0.839; O 1.276 -1.274 -0.595; H 2.636 -2.070 -1.921; H 2.523 -2.894 -0.337; H 3.343 -1.307 -0.464"}}, {"species": "Hf(NMe2)(OMe)⁺", "spin": "doublet", "⟨S²⟩_in_ωB97M-V": 0.75, "starts_relaxed": {"by the learned potential": 24, "by DFT": 2}, "in_ωB97X-D3(BJ)": {"parts": [{"part": "Hf", "count": 1, "Hirshfeld_charge_e": 0.95, "Hirshfeld_spin": 0.97}, {"part": "NMe2", "count": 1, "distances_Å": {"Hf–N": 1.953}, "Hirshfeld_charge_e": 0.09, "Hirshfeld_spin": 0.02}, {"part": "OMe", "count": 1, "distances_Å": {"Hf–O": 1.842}, "Hirshfeld_charge_e": -0.04, "Hirshfeld_spin": 0.01}], "angles_degrees": {"N–Hf–O": [108]}, "zero_point_energy_eV": 3.396, "atoms_Å": "Hf 0.000 0.000 0.000; C 2.084 2.157 0.962; N 0.731 1.625 0.800; C -0.311 2.501 1.363; H 2.318 2.292 2.031; H 2.816 1.464 0.526; H 2.176 3.132 0.456; H -1.325 2.064 1.220; H -0.314 3.484 0.865; H -0.172 2.637 2.447; C 2.598 -1.621 -1.134; O 1.414 -0.978 -0.663; H 3.242 -1.858 -0.276; H 3.122 -0.944 -1.824; H 2.318 -2.545 -1.659"}}, {"species": "Hf(NMe2)(OMe)⁻", "spin": "doublet", "⟨S²⟩_in_ωB97M-V": 0.76, "spins_relaxed": ["doublet", "quartet"], "starts_relaxed": {"by the learned potential": 48, "by DFT": 6}, "in_ωB97X-D3(BJ)": {"parts": [{"part": "Hf", "count": 1, "Hirshfeld_charge_e": -0.19, "Hirshfeld_spin": 0.98}, {"part": "NMe2", "count": 1, "distances_Å": {"Hf–N": 2.092}, "Hirshfeld_charge_e": -0.43, "Hirshfeld_spin": 0.02}, {"part": "OMe", "count": 1, "distances_Å": {"Hf–O": 1.967}, "Hirshfeld_charge_e": -0.37, "Hirshfeld_spin": 0.0}], "angles_degrees": {"N–Hf–O": [142]}, "zero_point_energy_eV": 3.291, "atoms_Å": "Hf 0.000 0.000 0.000; C 1.065 2.590 1.590; N -0.009 1.817 1.036; C -1.300 2.426 1.251; H 0.971 2.725 2.692; H 2.031 2.089 1.401; H 1.130 3.611 1.149; H -2.099 1.797 0.812; H -1.383 3.431 0.779; H -1.541 2.549 2.331; C 2.378 -2.084 -0.937; O 1.212 -1.398 -0.667; H 2.530 -2.213 -2.029; H 2.367 -3.097 -0.485; H 3.274 -1.559 -0.542"}}], "notes_on_the_results": {"doubts": ["In the reference determinant of CCSD(T), Hf(OMe)⁺ is a mixture of spins (⟨S²⟩ is 0.44, against 0.00 for a pure singlet), which makes CCSD(T) less sure.", "In the reference determinant of CCSD(T), Hf(NMe2)⁺ is a mixture of spins (⟨S²⟩ is 0.42, against 0.00 for a pure singlet), which makes CCSD(T) less sure.", "Hf(NMe2)(OMe)⁻ holds its electron so weakly that more diffuse functions might bind it markedly more."]}, "run_times": ["search over shapes, conformers and spins, with the learned potential OrbMol-v2, 2 runs (6 to 15 atoms): 17 to 80 s each on 4 vCPUs (AMD EPYC).", "ωB97X-D3(BJ) relaxations of a neutral species, with its vibrations, and its single points in four functionals and with spin–orbit coupling, and its ions at that structure, its Hartree–Fock orbitals and its dipole in small fields, in PySCF (15 atoms): 653 s on 8 vCPUs (AMD EPYC).", "CCSD(T) in a quadruple-zeta basis, in PySCF, 5 runs (15 atoms): 493 to 6,258 s each on 16 vCPUs (AMD EPYC, Intel Xeon).", "search over the ions' shapes, conformers and spins, with the learned potential OrbMol-v2, 5 runs (5 to 15 atoms): 34 to 78 s each on 4 vCPUs (AMD EPYC).", "ωB97X-D3(BJ) relaxations of a cation, with its vibrations, and its single points in four functionals and with spin–orbit coupling, in PySCF (15 atoms): 574 s on 8 vCPUs (AMD EPYC).", "ωB97X-D3(BJ) relaxations of an anion, with its vibrations, and its single points in four functionals and with spin–orbit coupling, in PySCF (15 atoms): 916 s on 8 vCPUs (Intel Xeon).", "ωB97X-D3(BJ) relaxations of a neutral species, with its vibrations, and its single points in four functionals and with spin–orbit coupling, and its ions at that structure, its Hartree–Fock orbitals and its dipole in small fields, in PySCF, 4 runs (5 to 10 atoms): 64 to 1,559 s each on 4 vCPUs (AMD EPYC).", "CCSD(T) in a quadruple-zeta basis, in PySCF, 5 runs (6 to 10 atoms): 236 to 1,065 s each on 8 vCPUs (AMD EPYC, Intel Xeon).", "ωB97X-D3(BJ) relaxations of a cation, with its vibrations, and its single points in four functionals and with spin–orbit coupling, in PySCF, 4 runs (5 to 10 atoms): 71 to 953 s each on 4 vCPUs (AMD EPYC, Intel Xeon).", "ωB97X-D3(BJ) relaxations of an anion, in PySCF, 2 runs (6 to 10 atoms): 1,267 to 1,849 s each on 4 vCPUs (AMD EPYC).", "CCSD(T) in a quadruple-zeta basis, in PySCF, 6 runs (5 to 9 atoms): 11 to 250 s each on 4 vCPUs (AMD EPYC, Intel Xeon).", "ωB97X-D3(BJ) relaxations of an anion, with its vibrations, and its single points in four functionals and with spin–orbit coupling, in PySCF, 2 runs (5 to 9 atoms): 70 to 236 s each on 4 vCPUs (AMD EPYC)."]}